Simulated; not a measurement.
{"formula": "Ca2AuN", "space_group": "Cmcm", "property": "electron–phonon coupling and superconductivity", "method": {"name": "An attempt at harmonic phonons and their coupling to the electrons by linear response in PBEsol, with spin–orbit coupling", "program": "dft", "known_error": "In our tests on 11 heavy superconductors it gave 0.4 to 3.4 times the measured transition temperatures, and typically 0.8 times."}, "notes": ["The second relaxation has no spin–orbit coupling.", "It's in PBEsol since we don't run r²SCAN's linear response with spin–orbit coupling."], "caution": "The crystal's structure or ground state is in some doubt; see the notes after the results.", "structure": {"cell": {"a": 3.532, "b": 18.121, "c": 4.915}, "sites": [["Ca", "4c", 0, 0.1044, 0.25], ["Ca", "4c", 0, 0.2838, 0.25], ["Au", "4c", 0, 0.4596, 0.25], ["N", "4c", 0, 0.6933, 0.25]], "relaxed_in": "r²SCAN", "starting_structure": "a measured one from the Crystallography Open Database"}, "values": {"electron_phonon_coupling_lambda": null, "superconducting_temperature_K": null}, "ground_state": {"method": "r²SCAN", "program": "dft", "energy_above_hull_meV_per_atom": 0, "magnetic_order": "none"}, "notes_on_the_results": {"notes": ["No value is given. In PBEsol it has an imaginary harmonic phonon, of 2.5i meV at q = (0.5, 0.5, 0.33) in the reciprocal axes of the cell that is given. The crystal may distort, or be held by its atoms' own motion, or the functional may be wrong. A mode this small can also come from too few k-points. In that phonon, Au has 90% of the atoms' mean square displacement. That displacement is 91% along a. Of the mean square motion between Au and its nearest neighbours (Au), nearly all is across the bonds. There were 2 runs, in which the phonons' mesh, the k-points and the Fermi surface's mesh stood for supercells of the following widths. At 13, 38 and 100 Å, a calculated phonon was imaginary, at 1.8i meV. At 15, 29 and 117 Å, a calculated phonon was imaginary, at 2.5i meV. For the linear response, the crystal was first relaxed again in PBEsol, where its volume is 2.7% smaller.", "The remaining notes are on the crystal's structure and ground state.", "The ground state's bands, in r²SCAN, touch or overlap only slightly, and that functional can close a real gap."]}, "run_times": {"this_property": ["PBEsol single point, 3 runs (8 atoms): from 5 s (60 k-points) to 19 s (560 k-points) on 4 vCPUs (Intel Xeon), summing to 34 s.", "PBEsol relaxation (8 atoms, 288 k-points, 5 steps): 15 s on 4 vCPUs (Intel Xeon).", "PBEsol+SOC DFPT electron–phonon coupling with its ground state, Boltzmann resistivity and Eliashberg equations, completed despite an imaginary phonon, 2 runs (8 atoms): 82 min (288 k-points, 36-point q-mesh, 18,432-point fine k- and q-mesh) and 2.2 h (405 k-points, 15-point q-mesh, 7,680-point fine k- and q-mesh) on 60 vCPUs (Intel Xeon).", "Together these used 213 vCPU-hours."]}}